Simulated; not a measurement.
{"formula": "CaScF5", "space_group": "C2/c", "property": "band gap under pressure", "method": {"name": "r²SCAN, from cells of slightly less and more volume with the shape and atoms relaxed, at 0 K", "program": "dft", "known_error": "In our tests of r²SCAN on nine mostly stiff crystals without moments, the gap's dE/d ln V was on average 1.0 eV from the measured one and its dE/dP 7 meV per GPa, though a soft crystal's error per GPa can be many times that."}, "notes": ["The remaining notes are on the crystal's structure and ground state.", "The gap of a halide in r²SCAN is typically 25 to 35% too narrow, by our tests."], "values": {"gap_slope_with_pressure_meV_per_GPa": 44.3, "gap_slope_with_log_volume_eV": -3.25, "least_direct_gap_slope_with_log_volume_eV": -2.92, "hydrostatic_bulk_modulus_GPa": 73.4}, "structure": {"cell": {"a": 9.204, "b": 6.637, "c": 7.815, "beta": 115.09}, "sites": [["Ca", "4e", 0, 0.4581, 0.25], ["Sc", "4a", 0, 0, 0], ["F", "4e", 0, 0.0909, 0.25], ["F", "8f", 0.0122, 0.3008, 0.9672], ["F", "8f", 0.236, 0.0239, 0.6225]], "relaxed_in": "r²SCAN", "starting_structure": "a calculated one from the Alexandria database"}, "ground_state": {"method": "r²SCAN", "program": "dft", "energy_above_hull_meV_per_atom": 35, "band_gap_eV": 7.22, "magnetic_order": "none"}, "notes_on_the_results": {"notes": ["With 2% less and more volume (steps of 0.02 in ln V), and the shape and atoms relaxed, the pressure changes by +1.51 and −1.42 GPa, which is a bulk modulus of 73.4 GPa. Each 1% of volume changes a by 0.28%, b by 0.38% and c by 0.34%, and the angles too.", "The r²SCAN gap changes by +63 meV when squeezed and by −67 meV when stretched, so dE/d ln V is −3.25 eV and dE/dP is 44.3 meV per GPa.", "The least direct gap changes by +55 meV when squeezed and by −62 meV when stretched, so its dE/d ln V is −2.92 eV and its dE/dP is 39.8 meV per GPa."]}, "run_times": {"this_property": ["r²SCAN relaxation in a fixed cell, 7 runs (14 atoms, 192 k-points): from 8 s (3 steps) to 17 s (4 steps) on 16 vCPUs (AMD EPYC), summing to 92 s.", "r²SCAN single point with band energies, 3 runs (14 atoms, 48 k-points): from 16 s (bands at 57 k-points) to 18 s (bands at 59 k-points) on 4 vCPUs (AMD EPYC), summing to 50 s.", "Together these used 28 vCPU-minutes."]}}